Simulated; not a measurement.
{"formula": "BN", "crystal": "cubic BN", "space_group": "F-43m", "property": "how much a point defect lowers the lattice thermal conductivity", "of": {"defect": "Cu on B's site", "site": "4a (0, 0, 0)", "charge": -2, "unpaired_electrons": 0, "guest's_distance_from_that_site_in_r²SCAN_Å": 0.0, "masses_amu": {"Cu": 63.5, "B": 10.8}, "1e20_per_cm3_as_percent_of_the_atoms": 0.059}, "series": ["Defects on B's site in cubic BN, at a charge of −2, as scatterers of heat", "Cu on B's site in cubic BN, at each charge, as a scatterer of heat", "Cu on B's site in different crystals, at a charge of −2, as a scatterer of heat"], "method": {"programs": "VASP 6.6.1 for the forces, phono3py 4.13 for three-phonon scattering and the Boltzmann equation, FourPhonon 1.3 for four-phonon scattering, and our own scripts for the sum over the three lowest branches, isotope scattering (by Tamura's formula), relaxations, force constants and T-matrix", "steps": ["The defect's spin and starting structure were taken from a separate search of ours in VASP, among several structures. By that search's energies in r²SCAN, set against HSE06's band edges, this is its stable charge for Fermi levels from 3.84 to 5.79 eV above the valence-band top, in a gap of 5.79 eV.", "It was relaxed in r²SCAN in supercells of 64 and 216 sites, and from r²SCAN's structure in HSE06 and in PBEsol in 64, each at that method's own lattice constants, in a uniform background charge. Since one k-point can distort a defect in the small supercell, r²SCAN relaxed it there with 4 symmetric ones, and the force that one alone then leaves was taken out of the other two methods' relaxations. Its distances and stretching constants are given for the large supercell in r²SCAN, and for the small one in the other two.", "In each of those, force constants were calculated for the guest and its first neighbours, and for any far-moved or spin-bearing atoms and their neighbours, by moves of ±0.02 Å, with symmetry used for equivalent atoms. In r²SCAN's small supercell that was done for the nearest 17 atoms, out to about the second neighbours, and every method takes the outer ones' part from there. HSE06 and PBEsol take the change from the small supercell to the large one from r²SCAN. Further out, to about 7 Å, the change in the force constants comes from the defect's strain and the pure crystal's third-order constants.", "Each phonon's rate of scattering is the T-matrix's, which holds to all orders for one defect in an endless crystal (after Mingo and others, 2010). It's averaged over the defect's orientations, multiplied by the concentration, and added to the phonon's other rates. A rate that is given for a frequency is a weighted mean over the phonons within about 12% of it, each scaled to it as the fourth power (or within about 20% and as the square, for the pure crystal's). So near a sharp resonance it can be far from the rate at that very frequency. Mass and bonds interfere, so their separate parts don't add up to the whole. A resonance here is a frequency at which one scattering channel's phase shift rises through an odd multiple of π/2, where that channel scatters as strongly as it can. It may be sharp or very broad, and is counted only if the shift goes on by at least 0.1π before it falls back. The shifts are found with the crystal's spectrum smoothed over about 0.2% of its highest frequency, so a resonance that needs a sharper feature of that spectrum, such as a flat band's edge, isn't counted. In 200 tests on coarser grids of frequencies and wavevectors, 96% gave the same result within 3%. In the others the lowest resonance moved by up to 60%, or was found on only one grid.", "The pure crystal was relaxed in each method, at 0 K and with no thermal expansion. HSE06's was relaxed in r²SCAN with the hybrid's change in the forces and stress added, as found in a supercell of 64 atoms.", "Its harmonic force constants come from moving each atom by ±0.02 Å, in r²SCAN in a supercell of 216 atoms. HSE06's and PBEsol's are those, plus the method's own difference from r²SCAN in 64 atoms. Each supercell has one k-point, away from Γ, and a cutoff of 420 eV. The dipoles' long-range part has VASP's Born charges in PBEsol, and the electronic permittivity in r²SCAN from our DFT code. It's multiplied by 0.97 in HSE06 and 0.83 in PBEsol, as fitted to their distant force constants.", "Its third- and fourth-order constants were fitted to the forces in small, randomly shaken supercells, in r²SCAN and in PBEsol. HSE06 has no fit of its own. It takes r²SCAN's, with the third order multiplied by 1.06, the ratio of the two methods' cubic forces in one shaken supercell.", "The conductivity is the lattice's alone, with three-phonon, four-phonon and natural isotope scattering, and is a mean over directions unless one is named. Relaxation times were summed over a mesh of 29,791 wavevectors, except in the three lowest branches, which our own script summed over 6,000 distinct ones that crowd towards Γ. There the three- and four-phonon rates are interpolated, with the three-phonon ones near Γ calculated on meshes two and four times as fine. For longer waves than were calculated, both are taken to fall as the square of the frequency. What the full solution of the Boltzmann equation adds to the relaxation times' result was taken from a mesh of 9,261 wavevectors, and the tunnelling between branches was added."], "known_error": "This method missed our pass mark against measurements at 300 K. For 11 impurities that give few free carriers, r²SCAN's added thermal resistivity is typically off by a factor of 1.6, either way, where the mark was 1.5. The worst three are off by 2.5 to 3, and the conductivity itself typically by 22%. Of 21 pairs of their samples that differ clearly, 15 are in the right order. A twelfth impurity gave no result. It's much worse for dopants that give free carriers. For five in Si, 3C-SiC and GaN, the measured added resistivity is typically four times r²SCAN's, and can be far more, probably because the carriers' own scattering is left out. So these values aren't those of a crystal with that many free carriers. The change in the force constants is cut off beyond the nearest atoms, in every method alike. Against r²SCAN's own forces for a frozen sound wave, on ten dopants, that put the bonds' part of the scattering off by about 10% in the middle of the acoustic band, and by a typical factor of 1.5 (2.7 at worst) at the lowest frequencies tested, either way. Against published calculations of 12 defects, r²SCAN's added resistivity is within 40% for nine. For three shallow dopants it's about two to four times smaller than theirs, which we haven't explained."}, "results": {"r²SCAN": {"mean_conductivity_at_300_K_without_free_carriers_W_per_m_K": {"pure": 788, "1e17 per cm³": 785, "1e18 per cm³": 759, "1e19 per cm³": 632, "1e20 per cm³": 316, "1e21 per cm³": 96.0}, "defects_per_cm3_that_lower_it_by": {"a tenth": 3.6e+18, "half": 5.9e+19}, "with_1e20_defects_per_cm3": {"fall_at_300_K_percent": 60, "added_thermal_resistivity_at_300_K_m_K_per_kW": 1.9, "conductivity_at_300_K_with_part_of_the_scattering_W_per_m_K": {"the change of mass alone": 346, "the change of the bonds alone": 426}, "other_conductivities_W_per_m_K": {"at 200 K": {"pure": 1530, "with_defects": 468}, "at 400 K": {"pure": 588, "with_defects": 278}, "at 600 K": {"pure": 414, "with_defects": 236}, "with boundaries that limit free paths to 20 nm, at 300 K": {"pure": 67.5, "with_defects": 54.2}, "with boundaries that limit free paths to 100 nm, at 300 K": {"pure": 216, "with_defects": 128}, "with boundaries that limit free paths to 1000 nm, at 300 K": {"pure": 535, "with_defects": 217}}, "below_which_half_of_the_heat_is_carried_by_relaxation_times_at_300_K": {"frequency_THz": {"pure": 11}, "free_path_nm": {"pure": 270}}, "mean_scattering_rates_of_phonons_at_300_K_per_ns": {"3 THz": {"by_the_defects": 0.74, "by_their_mass_alone": 0.49, "by_their_bonds_alone": 0.09, "in_the_pure_crystal": 5.4}, "4 THz": {"by_the_defects": 3.8, "by_their_mass_alone": 1.9, "by_their_bonds_alone": 0.3, "in_the_pure_crystal": 9.0}, "6 THz": {"by_the_defects": 350, "by_their_mass_alone": 20, "by_their_bonds_alone": 1.7, "in_the_pure_crystal": 19}, "8 THz": {"by_the_defects": 120, "by_their_mass_alone": 240, "by_their_bonds_alone": 7.2, "in_the_pure_crystal": 27}, "12 THz": {"by_the_defects": 63, "by_their_mass_alone": 130, "by_their_bonds_alone": 150, "in_the_pure_crystal": 39}, "16 THz": {"by_the_defects": 130, "by_their_mass_alone": 66, "by_their_bonds_alone": 160, "in_the_pure_crystal": 69}}}, "lowest_resonance": {"frequency_THz": 6.5}, "the_guest's_neighbours": [{"to": "4 N", "distance_Å": 1.83, "stretching_constant_eV_per_Å2": 16.2}], "B's_neighbours_in_the_pure_crystal": [{"to": "4 N", "distance_Å": 1.56, "stretching_constant_eV_per_Å2": 9.3}], "principal_stiffnesses_against_moving_that_atom_alone_eV_per_Å2": {"Cu": [23.9, 23.9, 23.9], "B in the pure crystal": [33.1, 33.1, 33.1]}}, "HSE06": {"mean_conductivity_at_300_K_without_free_carriers_W_per_m_K": {"pure": 879, "1e17 per cm³": 874, "1e18 per cm³": 843, "1e19 per cm³": 696, "1e20 per cm³": 345, "1e21 per cm³": 106}, "defects_per_cm3_that_lower_it_by": {"a tenth": 3.3e+18, "half": 5.6e+19}, "with_1e20_defects_per_cm3": {"fall_at_300_K_percent": 61, "added_thermal_resistivity_at_300_K_m_K_per_kW": 1.8, "conductivity_at_300_K_with_part_of_the_scattering_W_per_m_K": {"the change of mass alone": 373, "the change of the bonds alone": 469}, "other_conductivities_W_per_m_K": {"at 200 K": {"pure": 1720, "with_defects": 513}, "at 400 K": {"pure": 651, "with_defects": 303}, "at 600 K": {"pure": 460, "with_defects": 258}, "with boundaries that limit free paths to 20 nm, at 300 K": {"pure": 69.4, "with_defects": 56.0}, "with boundaries that limit free paths to 100 nm, at 300 K": {"pure": 226, "with_defects": 135}, "with boundaries that limit free paths to 1000 nm, at 300 K": {"pure": 579, "with_defects": 231}}, "below_which_half_of_the_heat_is_carried_by_relaxation_times_at_300_K": {"frequency_THz": {"pure": 11}, "free_path_nm": {"pure": 310}}, "mean_scattering_rates_of_phonons_at_300_K_per_ns": {"3 THz": {"by_the_defects": 0.73, "by_their_mass_alone": 0.46, "by_their_bonds_alone": 0.092, "in_the_pure_crystal": 4.7}, "4 THz": {"by_the_defects": 3.8, "by_their_mass_alone": 1.8, "by_their_bonds_alone": 0.3, "in_the_pure_crystal": 8.4}, "6 THz": {"by_the_defects": 370, "by_their_mass_alone": 18, "by_their_bonds_alone": 1.7, "in_the_pure_crystal": 16}, "8 THz": {"by_the_defects": 120, "by_their_mass_alone": 210, "by_their_bonds_alone": 7.5, "in_the_pure_crystal": 23}, "12 THz": {"by_the_defects": 61, "by_their_mass_alone": 140, "by_their_bonds_alone": 160, "in_the_pure_crystal": 35}, "16 THz": {"by_the_defects": 130, "by_their_mass_alone": 68, "by_their_bonds_alone": 150, "in_the_pure_crystal": 65}}}, "lowest_resonance": {"frequency_THz": 6.5}, "the_guest's_neighbours": [{"to": "4 N", "distance_Å": 1.82, "stretching_constant_eV_per_Å2": 17.3}], "B's_neighbours_in_the_pure_crystal": [{"to": "4 N", "distance_Å": 1.56, "stretching_constant_eV_per_Å2": 10.5}], "principal_stiffnesses_against_moving_that_atom_alone_eV_per_Å2": {"Cu": [24.0, 24.0, 24.0], "B in the pure crystal": [34.8, 34.8, 34.8]}}, "PBEsol": {"mean_conductivity_at_300_K_without_free_carriers_W_per_m_K": {"pure": 844, "1e17 per cm³": 840, "1e18 per cm³": 810, "1e19 per cm³": 668, "1e20 per cm³": 330, "1e21 per cm³": 101}, "defects_per_cm3_that_lower_it_by": {"a tenth": 3.3e+18, "half": 5.6e+19}, "with_1e20_defects_per_cm3": {"fall_at_300_K_percent": 61, "added_thermal_resistivity_at_300_K_m_K_per_kW": 1.8, "conductivity_at_300_K_with_part_of_the_scattering_W_per_m_K": {"the change of mass alone": 360, "the change of the bonds alone": 453}, "other_conductivities_W_per_m_K": {"at 200 K": {"pure": 1640, "with_defects": 492}, "at 400 K": {"pure": 626, "with_defects": 289}, "at 600 K": {"pure": 436, "with_defects": 243}, "with boundaries that limit free paths to 20 nm, at 300 K": {"pure": 69.5, "with_defects": 55.6}, "with boundaries that limit free paths to 100 nm, at 300 K": {"pure": 225, "with_defects": 132}, "with boundaries that limit free paths to 1000 nm, at 300 K": {"pure": 566, "with_defects": 224}}, "below_which_half_of_the_heat_is_carried_by_relaxation_times_at_300_K": {"frequency_THz": {"pure": 11}, "free_path_nm": {"pure": 290}}, "mean_scattering_rates_of_phonons_at_300_K_per_ns": {"3 THz": {"by_the_defects": 0.8, "by_their_mass_alone": 0.51, "by_their_bonds_alone": 0.094, "in_the_pure_crystal": 5.2}, "4 THz": {"by_the_defects": 4.2, "by_their_mass_alone": 2.0, "by_their_bonds_alone": 0.31, "in_the_pure_crystal": 9.2}, "6 THz": {"by_the_defects": 440, "by_their_mass_alone": 22, "by_their_bonds_alone": 1.8, "in_the_pure_crystal": 17}, "8 THz": {"by_the_defects": 100, "by_their_mass_alone": 260, "by_their_bonds_alone": 7.9, "in_the_pure_crystal": 23}, "12 THz": {"by_the_defects": 66, "by_their_mass_alone": 120, "by_their_bonds_alone": 170, "in_the_pure_crystal": 37}, "16 THz": {"by_the_defects": 130, "by_their_mass_alone": 68, "by_their_bonds_alone": 150, "in_the_pure_crystal": 69}}}, "lowest_resonance": {"frequency_THz": 6.4}, "the_guest's_neighbours": [{"to": "4 N", "distance_Å": 1.82, "stretching_constant_eV_per_Å2": 16.9}], "B's_neighbours_in_the_pure_crystal": [{"to": "4 N", "distance_Å": 1.56, "stretching_constant_eV_per_Å2": 10.0}], "principal_stiffnesses_against_moving_that_atom_alone_eV_per_Å2": {"Cu": [23.5, 23.5, 23.5], "B in the pure crystal": [33.0, 33.0, 33.0]}}}, "agreement": "At 300 K, 1e20 of these defects per cm³ lower the mean conductivity by 60% in r²SCAN, 61% in HSE06 and 61% in PBEsol. So the methods agree closely on the added resistivity, whose largest value is 1.07 times the smallest. Beside that of the B that it replaces, the guest's mean stiffness is 28% lower in r²SCAN, 31% lower in HSE06 and 29% lower in PBEsol. In every method the change of mass alone scatters more than that of the bonds. The lowest resonance is at 6.5 THz in r²SCAN, 6.5 THz in HSE06 and 6.4 THz in PBEsol.", "structure": {"host": {"cell_in_Å": {"r²SCAN": {"a": 3.613}, "HSE06": {"a": 3.597}, "PBEsol": {"a": 3.607}}, "sites_in_r²SCAN": [["B", "4a", 0.0, 0.0, 0.0], ["N", "4c", 0.25, 0.25, 0.25]], "starting_structure": "a measured one from the Crystallography Open Database"}, "the_guest's_place_in_r²SCAN_as_fractions_of_the_cell": [0.0, 0.0, 0.0], "nearby_atoms_in_r²SCAN_in_Å_from_the_guest_with_x_along_a_and_y_in_the_plane_of_a_and_b": [["Cu", 0.0, 0.0, 0.0], ["N", 1.06, 1.06, 1.06], ["N", -1.06, -1.06, 1.06], ["N", -1.06, 1.06, -1.06], ["N", 1.06, -1.06, -1.06], ["B", 1.82, 1.82, 0.03], ["B", -1.81, -1.81, 0.03], ["B", -1.81, 0.04, -1.82], ["B", -0.03, 1.82, -1.82], ["B", 1.82, 0.04, 1.81], ["B", -0.03, -1.81, 1.81], ["B", 1.82, -1.81, -0.04], ["B", 0.04, -1.81, -1.82], ["B", 1.82, -0.03, -1.82], ["B", -1.81, 1.82, -0.04], ["B", -1.81, -0.03, 1.81], ["B", 0.04, 1.82, 1.81]]}, "notes": {"on all the methods": ["These values are for this defect alone, spread at random, with no clusters or precipitates. The higher concentrations may be far more than the crystal can dissolve.", "A charged defect comes with free carriers or with other defects that balance its charge, and their own scattering is left out, as is any heat that carriers conduct. For a shallow dopant, the free carriers can scatter more than the dopant does.", "The charge's pull on the ions is included only within the supercell. In 16 tests in r²SCAN, carrying it on to 11 Å by Coulomb's law typically raised the added resistivity by about 10% (from −4 to +21%), so it's probably a little low here, unless other charges screen that pull. The rates at the lowest frequencies typically rose by half, and at most nearly threefold, while some others fell. In 56 more tests it moved the lowest resonance by over 10% in about a tenth, and at most by a factor of two.", "Spin–orbit coupling is left out.", "In r²SCAN, the added resistivity at 1e20 per cm³ changes by 1.7% without the finest mesh of wavevectors, by relaxation times, and by 5.9% if the second neighbours' own force constants come from the strain alone.", "In the small supercell, one k-point leaves a force of up to 0.16 eV/Å in r²SCAN on the structure that was relaxed with several. So the defect feels its periodic images strongly there, and the other methods' differences from r²SCAN are less sure.", "The pure crystal's own force constants and scattering rates were calculated once beforehand, in 86 core-hours, which the runs below leave out.", "VASP prints its BRMIX warning once in a charged cell's first, rough run, since that starts from neutral atoms' density. That one is harmless."]}, "run_times": ["r²SCAN relaxation in VASP (64 atoms): 408 s on 32 vCPUs (AMD EPYC).", "r²SCAN relaxation in VASP, 2 runs (64 to 216 atoms): 126 to 1,476 s each on 16 vCPUs (Intel Xeon).", "r²SCAN force constants in VASP, 2 runs (64 to 216 atoms): 320 to 1,843 s each on 16 vCPUs (AMD EPYC, Intel Xeon).", "the change in the force constants, and the supercell's stability, 4 runs: 1 to 3 s each on 4 vCPUs (AMD EPYC, Intel Xeon).", "the T-matrix, and the Boltzmann equation in phono3py, 3 runs: 286 to 293 s each on 16 vCPUs (Intel Xeon).", "the scattering's phase shifts, for any resonances, 3 runs: 82 to 99 s each on 16 vCPUs (Intel Xeon).", "HSE06 relaxation in VASP (64 atoms): 173 s on 16 vCPUs (AMD EPYC).", "HSE06 force constants in VASP (64 atoms): 451 s on 16 vCPUs (Intel Xeon).", "PBEsol relaxation in VASP (64 atoms): 42 s on 16 vCPUs (AMD EPYC).", "PBEsol force constants in VASP (64 atoms): 118 s on 16 vCPUs (AMD EPYC)."]}